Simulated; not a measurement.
{"formula": "TaNbAu2", "space_group": "Cmm2", "property": "Bader charges", "method": {"name": "r²SCAN, with Bader's analysis of the density", "program": "our DFT code", "known_error": "In our tests on over 100 crystals, our DFT code's and VASP's mean charges of an element differed by 0.01 e in the median, and by about 0.3 e at most, in perchlorates, where our DFT code's match a calculation with all the electrons."}, "notes": ["A Bader charge is not an oxidation state: in a salt it's usually smaller, and in an alloy it also counts how the atoms share the space.", "Our own script averages the atoms' charges, and gives any maximum of the density on a bond between two like atoms of a non-metal or metalloid to those atoms.", "Electrons between the atoms, as in an electride, count as an atom's unless the density has a maximum there.", "The values leave out spin–orbit coupling."], "values": {"mean_charges_e": {"Ta": 0.47, "Nb": 0.58, "Au": -0.53}, "mean_basin_volumes_Å3": {"Ta": 16.7, "Nb": 15.8, "Au": 19.0}}, "structure": {"cell": {"a": 3.754, "b": 4.295, "c": 8.754}, "sites": [["Ta", "2a", 0, 0, 0], ["Nb", "2b", 0, 0.5, 0.2558], ["Au", "2a", 0, 0, 0.5001], ["Au", "2b", 0, 0.5, 0.7596]], "relaxed_in": "r²SCAN", "starting_structure": "a calculated one from the Alexandria database"}, "ground_state": {"method": "r²SCAN", "program": "our DFT code", "energy_above_hull_meV_per_atom": 50, "magnetic_order": "none"}, "run_times": {"this_property": ["Our DFT code, r²SCAN single point with Bader charges (4 atoms, 3,240 k-points): 49 s on 4 vCPUs (AMD EPYC)."]}}